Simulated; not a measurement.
{"step": "Al(C2H5)(EtCp)* → Al(EtCp)* + C2H5*", "abbreviations": {"EtCp": "ethylcyclopentadienyl, C7H9"}, "face": "NiAl(110)", "about": "Part of a network of reactions for the thermal atomic layer deposition of NiAl on itself. The slab was cut from the crystal at rev-vdW-DF2's lattice (a = 2.881 Å), and is 6.2 Å thick, with its lowest 50% of atoms held and Al and Ni outermost. In rev-vdW-DF2 it had the lowest surface energy of 8 endings of 5 low-index faces that aren't polar, each in its smallest cell, at chemical potentials midway between those of the film's equilibria with its two neighbouring solids. In rev-vdW-DF2's tests of this slab with Cl, CO and an adatom, a finer k-mesh than the energies' moved an energy of adsorption by up to 0.02 eV (1.2%), a wider cell (where the site was the same) by 0.01 eV (1.1%), and more held layers by 0.04 eV (2.9%), where the percentages are of those energies' mean size.", "method": "Plane-wave PAW DFT in our DFT code. rev-vdW-DF2 made the structures and vibrations, from starts that learned potentials proposed, and r²SCAN+rVV10, optB88-vdW and RPBE are single points on those structures. optB88-vdW is close kin to rev-vdW-DF2, so their agreement shows little, and RPBE has no dispersion, so it binds large fragments too weakly. A star marks what is adsorbed. Each fragment is alone in its cell on a clean face, where a film that grows is crowded and rough. Energies are electronic, with no zero-point energy unless they say so. The slab is Al56Ni56, with its lowest 56 atoms held, in a cell of 1.64 nm² by 25 Å, with a dipole correction. Its k-mesh is 2×2 shifted for structures and 3×3 for energies, which are extrapolated from a Gaussian smearing of 0.2 eV. Each energy had a search for lower electronic states. rev-vdW-DF2's also tested for a magnet, and the other methods have spin only where it found one. Wavenumbers are with the slab held still, so by the reduced mass the stretch of a bond to one of its atoms is too low, by up to about half where that atom is much the lighter. Reactants and products are each at their lowest found, and apart, from runs that aren't among those timed here. Atoms count as bonded within 1.22 times the sum of their covalent radii plus 0.1 Å, and hollows of different stacking aren't told apart.", "search": "The learned potential PET-MAD began 18 scans and 40 guesses with the bonds half made, and refined the lowest, which it also tried at 24 other places. Another learned potential climbed from 32 copies of the lowest tops. DFT tried 3 of the lowest paths, and a lower one may exist. Moves between sites and conformers are taken to be faster than the step. One calculator jumped between all these structures, which is the likely cause of any warning on its trajectory's energy.", "known_errors": ["Against 15 barriers of small molecules on Ru, Rh, Ir and NiAl, derived from measurements (three are those of functionals that match molecular beams, one of them RPBE), the mean absolute error was 0.41 eV (46% of the mean size) in rev-vdW-DF2, 0.50 (55%) in r²SCAN+rVV10, 0.35 (39%) in optB88-vdW and 0.16 (18%) in RPBE. On average rev-vdW-DF2 put the 7 from the gas 0.56 eV (77%) too low, the 5 splittings on the surface 0.29 eV (31%) too low and the 3 recombinations 0.28 eV (22%) too high. In rev-vdW-DF2, 29 differences between them of over 0.2 eV (0.87 on average) were 58% off, and 86% had the right sign. So rev-vdW-DF2 missed our pass mark (0.2 eV and 25%, with differences under 50% off and 85% right in sign). RPBE met it. Trends between faces are barely tested. No measured case had a halogen, a precursor or a large ligand, or was on Mo or a silicide.", "In all 26 whole reactions that were checked against tabulated enthalpies (of metal halides, carbonyls and RuO₄), all four methods put the way from the gaseous precursor to the film too far uphill, by a mean 1.6 to 1.9 eV a molecule (47% to 57% of the mean size). Their spread doesn't show this error, and how it's shared among the steps is unknown.", "A random 162 steps were searched again on PET-MAD alone, about three times as hard and from another seed. In rev-vdW-DF2 its top was over 0.1 eV lower (about 14% of a typical barrier) in 24, and that much higher in 11. Only 10 of the lower ones were converged saddles that lead to the products, and those were at most 0.5 eV lower.", "As a test of the program alone, VASP made r²SCAN+rVV10 single points on the same structures for 1099 steps of smaller fragments without spin. Its barriers differed from our DFT code's by a mean 0.004 eV (0.6% of their mean size), and by at most 0.03."], "outcome": "The top is a saddle that was converged on DFT's forces, with a negative curvature along its mode. DFT relaxations from its two sides gave the structures before and after it. Those could stop at 0.05 eV/Å, so either may be a shelf and no true minimum.", "top_above_the_reactants_eV": {"rev-vdW-DF2": 0.24, "r²SCAN+rVV10": 0.18, "optB88-vdW": 0.27, "RPBE": 0.26, "range": "0.09 eV, 38% of their mean size (0.09 eV without RPBE)"}, "reaction_energy_eV": {"rev-vdW-DF2": -0.1, "r²SCAN+rVV10": -0.19, "optB88-vdW": -0.08, "RPBE": -0.38, "range": "0.30 eV, 160% of their mean size (0.11 eV without RPBE)", "signs": "agree"}, "rates": {"about": "By transition-state theory, at kT/h over the highest in free energy of the top and the two sides, with no tunnelling, diffusion or count of equivalent paths. Where two fragments meet, a constant is per site, and is to be multiplied by both coverages. The adsorbate's atoms vibrate harmonically on a rigid slab, with imaginary modes and those under 50 cm⁻¹ raised to that, which understates the entropy of what is loosely bound.", "°C": [200, 300, 400], "forward": {"rev-vdW-DF2_zero_point_change_to_the_top_eV": 0.01, "rev-vdW-DF2_prefactor_over_the_top_at_300_°C_per_s": "1.0e+12", "log10_rate_constant_per_s": {"rev-vdW-DF2": [9.3, 9.8, 10.1], "r²SCAN+rVV10": [10.0, 10.4, 10.6], "optB88-vdW": [9.1, 9.6, 9.9], "RPBE": [9.2, 9.7, 10.0], "range": [0.9, 0.8, 0.7], "range_without_RPBE": [0.9, 0.8, 0.7]}}, "backward": {"rev-vdW-DF2_zero_point_change_to_the_top_eV": -0.03, "rev-vdW-DF2_prefactor_over_the_top_at_300_°C_per_s": "7.2e+11", "log10_rate_constant_per_s": {"rev-vdW-DF2": [8.5, 9.1, 9.5], "r²SCAN+rVV10": [8.3, 8.9, 9.4], "optB88-vdW": [8.4, 9.1, 9.5], "RPBE": [5.3, 6.4, 7.3], "range": [3.2, 2.7, 2.2], "range_without_RPBE": [0.2, 0.2, 0.1]}}}, "in_rev-vdW-DF2": {"apart": {"Al(C2H5)(EtCp)*": "Al to 2 Al and 2 Ni; C to 1 Al", "Al(EtCp)*": "Al to 2 Al and 2 Ni", "C2H5*": "C to 1 Al"}, "along_the_path": {"before": {"eV_against_the_top_on_the_structures_mesh": -0.2, "parting_Al1–C2_Å": 2.02, "bonded": "Al to 2 Al and 2 Ni"}, "top": {"eV_against_the_top_on_the_structures_mesh": 0.0, "parting_Al1–C2_Å": 2.64, "bonded": "Al to 2 Al and 2 Ni; C to 1 Al"}, "after": {"eV_against_the_top_on_the_structures_mesh": -0.18, "parting_Al1–C2_Å": 3.46, "bonded": "Al to 2 Al and 2 Ni; C to 1 Al and 1 Ni"}}, "at_the_top": {"bonds_to_the_slab_Å": {"Al1–Ni(s)": [2.4, 2.45], "Al1–Al(s)": [2.73, 2.83], "C2–Al(s)": [2.12]}, "own_bonds_Å": {"C2–C5": 1.53, "C9–C13": 1.52, "C13–C16": 1.5, "C16–C17": 1.42, "Al1–C19": 2.55, "C17–C19": 1.41, "Al1–C21": 2.16, "C19–C21": 1.42, "Al1–C23": 2.15, "C16–C23": 1.43, "C21–C23": 1.45}, "bader_charge_e": 0.09, "bader_charges_e": {"Al1": 1.56, "C2": -0.68, "C5": 0.02, "C9": 0.03, "C13": 0.06, "C16": -0.08, "C17": -0.12, "C19": -0.11, "C21": -0.34, "C23": -0.35}, "work_function_eV": {"clean": 4.87, "with_it": 4.26}, "d_band_centre_of_the_bonded_atoms_when_clean_eV": -1.54, "largest_move_of_a_slab_atom_Å": 0.25, "wavenumbers_cm-1": "99i 38 54 69 79 86 103 121 124 157 181 202 217 226 233 239 306 364 414 458 514 579 598 618 742 766 781 820 840 858 880 904 924 976 981 1003 1043 1046 1055 1060 1136 1176 1199 1205 1239 1297 1343 1352 1359 1361 1385 1400 1416 1425 1436 1443 1447 1473 2853 2855 2902 2914 2924 2933 2962 2966 2997 3013 3114 3124 3134 3147", "structure_Å": "Al1 0.00 0.00 1.84; C2 1.33 -2.24 2.29; H3 1.20 -3.33 2.15; H4 0.47 -2.01 2.95; C5 2.65 -1.96 3.01; H6 2.64 -2.32 4.05; H7 2.91 -0.89 3.02; H8 3.48 -2.47 2.49; C9 2.83 2.23 3.77; H10 3.07 1.55 2.93; H11 2.90 1.66 4.71; H12 3.61 3.00 3.79; C13 1.45 2.85 3.59; H14 1.26 3.57 4.40; H15 1.44 3.46 2.66; C16 0.31 1.88 3.55; C17 -1.02 2.18 3.16; H18 -1.36 3.15 2.79; C19 -1.82 1.03 3.30; H20 -2.87 0.95 3.04; C21 -0.99 -0.04 3.75; H22 -1.33 -1.03 4.05; C23 0.35 0.49 3.90; H24 1.19 -0.03 4.35; Al(s) -1.22 1.69 -0.07; Al(s) 1.27 -1.80 0.22; Ni(s) 1.13 0.78 -0.14; Ni(s) -1.15 -0.83 -0.15"}}, "notes": ["Whatever has over nine atoms other than H is in a wider cell than the rest. Each energy is taken against its own cell's clean slab."], "run_times": ["a search for a fragment's poses with the learned potential PET-MAD (136 atoms): 1,260 s on 16 vCPUs (AMD EPYC).", "a search for a step's saddles with the learned potential PET-MAD (136 atoms): 1,232 s on 16 vCPUs (Intel Xeon).", "rev-vdW-DF2 search for a saddle and its ends in our DFT code, with the learned potential PET-MAD choosing the steps (136 atoms): 2,044 s on 16 vCPUs (Intel Xeon).", "rev-vdW-DF2 relaxation of a slab in our DFT code (112 atoms): 39 s on 16 vCPUs (AMD EPYC).", "rev-vdW-DF2 single point on a slab in our DFT code, with a search for lower electronic states, 3 runs (112 to 136 atoms): 30 to 348 s each on 16 vCPUs (AMD EPYC).", "r²SCAN+rVV10 single point on a slab in our DFT code, with a search for lower electronic states, 2 runs (112 to 136 atoms): 181 to 236 s each on 16 vCPUs (AMD EPYC).", "optB88-vdW single point on a slab in our DFT code, with a search for lower electronic states, 2 runs (112 to 136 atoms): 49 to 91 s each on 16 vCPUs (AMD EPYC).", "RPBE single point on a slab in our DFT code, with a search for lower electronic states, 2 runs (112 to 136 atoms): 39 to 124 s each on 16 vCPUs (AMD EPYC, Intel Xeon).", "searches for saddles and their ends with a learned potential, and not DFT (136 atoms): 27 s on one shared H100.", "rev-vdW-DF2 force constants of an adsorbate by finite differences in our DFT code, 4 runs (136 atoms): 1,308 to 2,380 s each on 16 vCPUs (Intel Xeon)."]}